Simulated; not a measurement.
{"series": "The ions of Ir(CO)ₙ(NO), in the gas", "what_changes": "the number of CO ligands, n", "about": "These values are gathered from the members' own records, and the series may have further members that aren't given here. A pair of members is compared in the methods that have both. The methods disagree on it if two put it in opposite orders, each by more than any stated margin, and it's otherwise too close to tell if one is within that margin. Signs are counted likewise. A percentage is null where the mean size is within the margin. Agreement between methods doesn't show that they're right.", "quantities": [{"quantity": "the vertical ionisation energy, in eV", "methods_and_checks": ["Single points in PySCF, in a triple-zeta basis with diffuse functions (quadruple zeta for CCSD(T)), on ωB97X-D3(BJ) structures, with a shared spin–orbit shift and, unless the value is vertical, zero-point energy. A member may never have been made. The check that follows covers only the members that are marked as within it. On 24 measured vertical ionisation energies of transition metals' compounds (d⁰ and d¹⁰ halides and oxides, metallocenes and two carbonyls), ωB97M-V is off by a mean of 0.22 eV (2.3%), which passes the limit of 5% that was set beforehand, as do its trends."], "members": [{"member": "Ir(NO)", "note": "ωB97M-V is 0.38 eV from CCSD(T) for this value, so the main value is unsure. The double hybrid lies 0.69 eV outside the other functionals' range for this value. Either side may be wrong, as where one determinant describes a species badly. Its own record has more doubts.", "ωB97M-V": 8.05, "PBE0-D3(BJ)": 8.27, "r²SCAN-D4": 8.31, "B2GP-PLYP-D3(BJ)": 8.99, "CCSD(T)": 8.44}, {"member": "Ir(CO)(NO)", "note": "The double hybrid lies 0.66 eV outside the other functionals' range for this value. Either side may be wrong, as where one determinant describes a species badly. In the reference determinant of B2GP-PLYP-D3(BJ), Ir(CO)(NO)⁺ at the neutral's structure is a mixture of spins (⟨S²⟩ is 1.10, against 0.75 for a pure doublet), which makes B2GP-PLYP-D3(BJ) less sure.", "ωB97M-V": 8.73, "PBE0-D3(BJ)": 8.91, "r²SCAN-D4": 8.98, "B2GP-PLYP-D3(BJ)": 9.65, "CCSD(T)": 9.08}, {"member": "Ir(CO)2(NO)", "note": "In the reference determinant of B2GP-PLYP-D3(BJ), Ir(CO)2(NO)⁺ at the neutral's structure is a mixture of spins (⟨S²⟩ is 0.92, against 0.75 for a pure doublet), which makes B2GP-PLYP-D3(BJ) less sure.", "ωB97M-V": 8.86, "PBE0-D3(BJ)": 9.03, "r²SCAN-D4": 9.13, "B2GP-PLYP-D3(BJ)": 9.38, "CCSD(T)": 9.1}, {"member": "Ir(CO)3(NO)", "ωB97M-V": 8.84, "PBE0-D3(BJ)": 8.98, "r²SCAN-D4": 9.04, "B2GP-PLYP-D3(BJ)": 9.4}], "agreement": {"margin": 0.05, "all methods": {"on_each_member's_sign": {"agree": 4, "disagree": 0}, "on_each_pair's_order": {"agree": 3, "disagree": 2, "too_close_to_tell": 1}}, "PBE0-D3(BJ) against ωB97M-V": {"on_each_member's_sign": {"agree": 4, "disagree": 0}, "on_each_pair's_order": {"agree": 5, "disagree": 0, "too_close_to_tell": 1}, "mean_difference": 0.177, "mean_absolute_difference_as_percent_of_the_mean_size": 2.1, "mean_absolute_difference_in_changes_between_members_as_percent_of_their_mean_size": 9.8}, "r²SCAN-D4 against ωB97M-V": {"on_each_member's_sign": {"agree": 4, "disagree": 0}, "on_each_pair's_order": {"agree": 5, "disagree": 0, "too_close_to_tell": 1}, "mean_difference": 0.245, "mean_absolute_difference_as_percent_of_the_mean_size": 2.8, "mean_absolute_difference_in_changes_between_members_as_percent_of_their_mean_size": 8.7}, "B2GP-PLYP-D3(BJ) against ωB97M-V": {"on_each_member's_sign": {"agree": 4, "disagree": 0}, "on_each_pair's_order": {"agree": 3, "disagree": 2, "too_close_to_tell": 1}, "mean_difference": 0.735, "mean_absolute_difference_as_percent_of_the_mean_size": 8.5, "mean_absolute_difference_in_changes_between_members_as_percent_of_their_mean_size": 63.8}, "CCSD(T) against ωB97M-V": {"on_each_member's_sign": {"agree": 3, "disagree": 0}, "on_each_pair's_order": {"agree": 2, "disagree": 0, "too_close_to_tell": 1}, "mean_difference": 0.327, "mean_absolute_difference_as_percent_of_the_mean_size": 3.8, "mean_absolute_difference_in_changes_between_members_as_percent_of_their_mean_size": 18.5}}}, {"quantity": "the adiabatic ionisation energy, in eV", "methods_and_checks": ["Single points in PySCF, in a triple-zeta basis with diffuse functions (quadruple zeta for CCSD(T)), on ωB97X-D3(BJ) structures, with a shared spin–orbit shift and, unless the value is vertical, zero-point energy. A member may never have been made. Each ion has the lowest form that any start reached. Other isomers weren't searched for, and may lie lower. The check that follows covers only the members that are marked as within it. On 23 measured adiabatic ionisation energies of transition metals' compounds (small oxides, carbonyls, Cp compounds and three monofluorides), ωB97M-V is off by a mean of 0.22 eV (2.9%), which passes the limit of 5% that was set beforehand, as do its trends."], "members": [{"member": "Ir(NO)", "note": "ωB97M-V is 0.45 eV from CCSD(T) for this value, so the main value is unsure. The double hybrid lies 0.65 eV outside the other functionals' range for this value. Either side may be wrong, as where one determinant describes a species badly. Its own record has more doubts.", "ωB97M-V": 7.89, "PBE0-D3(BJ)": 8.15, "r²SCAN-D4": 8.24, "B2GP-PLYP-D3(BJ)": 8.89, "CCSD(T)": 8.34}, {"member": "Ir(CO)(NO)", "note": "ωB97M-V is 0.43 eV from CCSD(T) for this value, so the main value is unsure. The double hybrid lies 0.72 eV outside the other functionals' range for this value. Either side may be wrong, as where one determinant describes a species badly. Its own record has more doubts.", "ωB97M-V": 8.38, "PBE0-D3(BJ)": 8.65, "r²SCAN-D4": 8.79, "B2GP-PLYP-D3(BJ)": 9.52, "CCSD(T)": 8.82}, {"member": "Ir(CO)2(NO)", "ωB97M-V": 8.38, "PBE0-D3(BJ)": 8.57, "r²SCAN-D4": 8.73, "B2GP-PLYP-D3(BJ)": 8.89, "CCSD(T)": 8.69}, {"member": "Ir(CO)3(NO)", "note": "ωB97M-V lies 0.40 eV outside the other functionals' range for this value, so the main value is unsure. In smaller compounds of transition metals where it did so, CCSD(T) usually lay towards the others.", "ωB97M-V": 7.8, "PBE0-D3(BJ)": 8.2, "r²SCAN-D4": 8.56, "B2GP-PLYP-D3(BJ)": 8.68}], "agreement": {"margin": 0.05, "all methods": {"on_each_member's_sign": {"agree": 4, "disagree": 0}, "on_each_pair's_order": {"agree": 3, "disagree": 1, "too_close_to_tell": 2}}, "PBE0-D3(BJ) against ωB97M-V": {"on_each_member's_sign": {"agree": 4, "disagree": 0}, "on_each_pair's_order": {"agree": 4, "disagree": 0, "too_close_to_tell": 2}, "mean_difference": 0.28, "mean_absolute_difference_as_percent_of_the_mean_size": 3.5, "mean_absolute_difference_in_changes_between_members_as_percent_of_their_mean_size": 28.7}, "r²SCAN-D4 against ωB97M-V": {"on_each_member's_sign": {"agree": 4, "disagree": 0}, "on_each_pair's_order": {"agree": 4, "disagree": 1, "too_close_to_tell": 1}, "mean_difference": 0.467, "mean_absolute_difference_as_percent_of_the_mean_size": 5.8, "mean_absolute_difference_in_changes_between_members_as_percent_of_their_mean_size": 57.8}, "B2GP-PLYP-D3(BJ) against ωB97M-V": {"on_each_member's_sign": {"agree": 4, "disagree": 0}, "on_each_pair's_order": {"agree": 4, "disagree": 0, "too_close_to_tell": 2}, "mean_difference": 0.882, "mean_absolute_difference_as_percent_of_the_mean_size": 10.9, "mean_absolute_difference_in_changes_between_members_as_percent_of_their_mean_size": 90.1}, "CCSD(T) against ωB97M-V": {"on_each_member's_sign": {"agree": 3, "disagree": 0}, "on_each_pair's_order": {"agree": 2, "disagree": 0, "too_close_to_tell": 1}, "mean_difference": 0.4, "mean_absolute_difference_as_percent_of_the_mean_size": 4.9, "mean_absolute_difference_in_changes_between_members_as_percent_of_their_mean_size": 28.6}}}, {"quantity": "the adiabatic electron affinity, in eV", "methods_and_checks": ["Single points in PySCF, in a triple-zeta basis with diffuse functions (quadruple zeta for CCSD(T)), on ωB97X-D3(BJ) structures, with a shared spin–orbit shift and, unless the value is vertical, zero-point energy. A member may never have been made. Each ion has the lowest form that any start reached. Other isomers weren't searched for, and may lie lower. The check that follows covers only the members that are marked as within it. On 36 measured adiabatic electron affinities of transition metals' compounds (mostly oxides and carbonyls, with only two halides), ωB97M-V is off by a mean of 0.20 eV (9.8%), which passes the limit of 12% that was set beforehand, as do its trends."], "members": [{"member": "Ir(NO)", "ωB97M-V": 1.37, "PBE0-D3(BJ)": 1.49, "r²SCAN-D4": 1.61, "B2GP-PLYP-D3(BJ)": 1.26, "CCSD(T)": 1.55}, {"member": "Ir(CO)(NO)", "note": "The double hybrid lies 0.78 eV outside the other functionals' range for this value. Either side may be wrong, as where one determinant describes a species badly. In ωB97M-V, Ir(CO)(NO)⁻ is a mixture of spins (⟨S²⟩ is 0.90, against 0.75 for a pure doublet), and no energy is corrected for that.", "ωB97M-V": 1.53, "PBE0-D3(BJ)": 1.58, "r²SCAN-D4": 1.64, "B2GP-PLYP-D3(BJ)": 0.76, "CCSD(T)": 1.38}, {"member": "Ir(CO)2(NO)", "note": "In the reference determinant of B2GP-PLYP-D3(BJ), Ir(CO)2(NO)⁻ is a mixture of spins (⟨S²⟩ is 1.06, against 0.75 for a pure doublet), which makes B2GP-PLYP-D3(BJ) less sure.", "ωB97M-V": 2.13, "PBE0-D3(BJ)": 2.26, "r²SCAN-D4": 2.33, "B2GP-PLYP-D3(BJ)": 1.96, "CCSD(T)": 2.1}, {"member": "Ir(CO)3(NO)", "note": "In the reference determinant of B2GP-PLYP-D3(BJ), Ir(CO)3(NO)⁻ is a mixture of spins (⟨S²⟩ is 1.11, against 0.75 for a pure doublet), which makes B2GP-PLYP-D3(BJ) less sure.", "ωB97M-V": 1.46, "PBE0-D3(BJ)": 1.57, "r²SCAN-D4": 1.6, "B2GP-PLYP-D3(BJ)": 0.92}], "agreement": {"margin": 0.05, "all methods": {"on_each_member's_sign": {"agree": 4, "disagree": 0}, "on_each_pair's_order": {"agree": 3, "disagree": 3}}, "PBE0-D3(BJ) against ωB97M-V": {"on_each_member's_sign": {"agree": 4, "disagree": 0}, "on_each_pair's_order": {"agree": 5, "disagree": 0, "too_close_to_tell": 1}, "mean_difference": 0.102, "mean_absolute_difference_as_percent_of_the_mean_size": 6.3, "mean_absolute_difference_in_changes_between_members_as_percent_of_their_mean_size": 10.6}, "r²SCAN-D4 against ωB97M-V": {"on_each_member's_sign": {"agree": 4, "disagree": 0}, "on_each_pair's_order": {"agree": 3, "disagree": 0, "too_close_to_tell": 3}, "mean_difference": 0.173, "mean_absolute_difference_as_percent_of_the_mean_size": 10.6, "mean_absolute_difference_in_changes_between_members_as_percent_of_their_mean_size": 19.1}, "B2GP-PLYP-D3(BJ) against ωB97M-V": {"on_each_member's_sign": {"agree": 4, "disagree": 0}, "on_each_pair's_order": {"agree": 3, "disagree": 3}, "mean_difference": -0.397, "mean_absolute_difference_as_percent_of_the_mean_size": 24.5, "mean_absolute_difference_in_changes_between_members_as_percent_of_their_mean_size": 100.0}, "CCSD(T) against ωB97M-V": {"on_each_member's_sign": {"agree": 3, "disagree": 0}, "on_each_pair's_order": {"agree": 2, "disagree": 1}, "mean_difference": 0.0, "mean_absolute_difference_as_percent_of_the_mean_size": 7.2, "mean_absolute_difference_in_changes_between_members_as_percent_of_their_mean_size": 43.4}}}, {"quantity": "the peak of the total cross section for ionisation by electrons, in Å²", "methods_and_checks": ["The binary-encounter-Bethe (BEB) model, on PySCF's Hartree–Fock orbitals with its threshold moved to DFT's ionisation energy, or on G₀W₀'s levels from ωB97X-D3(BJ). Both have core potentials beyond Ne. On 1 measured peak cross section of a transition metal's compound, BEB on Hartree–Fock's levels is off by 0.30 Å² (2.0%), but that is too few to judge."], "members": [{"member": "Ir(NO)", "BEB on Hartree–Fock's levels": 10.7, "BEB on G₀W₀'s levels": 11.3}, {"member": "Ir(CO)(NO)", "BEB on Hartree–Fock's levels": 11.4, "BEB on G₀W₀'s levels": 13.2}, {"member": "Ir(CO)2(NO)", "BEB on Hartree–Fock's levels": 13.3, "BEB on G₀W₀'s levels": 15.8}, {"member": "Ir(CO)3(NO)", "BEB on Hartree–Fock's levels": 15.3, "BEB on G₀W₀'s levels": 18.1}], "agreement": {"BEB on G₀W₀'s levels against BEB on Hartree–Fock's levels": {"on_each_member's_sign": {"agree": 4, "disagree": 0}, "on_each_pair's_order": {"agree": 6, "disagree": 0}, "mean_difference": 1.93, "mean_absolute_difference_as_percent_of_the_mean_size": 15.2, "mean_absolute_difference_in_changes_between_members_as_percent_of_their_mean_size": 46.5}}}, {"quantity": "the mean static electronic polarisability, in Å³", "methods_and_checks": ["ωB97M-V without its VV10 term, in PySCF, with all electrons in x2c-TZVPPall and diffuse functions. The polarisability is the electronic part alone, from the dipole in small static fields. The check that follows covers only the members that are marked as within it. On 16 measured polarisabilities (of hydrides, halides, three metallocenes and OsO4), ωB97M-V is off by a mean of 0.31 Å³ (3.6%), which passes the limit of 6% that was set beforehand, as do its trends."], "members": [{"member": "Ir(NO)", "ωB97M-V": 8.62}, {"member": "Ir(CO)(NO)", "ωB97M-V": 10.8}, {"member": "Ir(CO)2(NO)", "ωB97M-V": 13.2}, {"member": "Ir(CO)3(NO)", "ωB97M-V": 15.0}]}]}